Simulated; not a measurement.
{"formula": "AgGeIO6", "space_group": "P-31c", "property": "relaxed structure and formation energy", "method": {"name": "r²SCAN", "program": "our DFT code", "known_error": "On oxides and halides in our tests, it missed measured formation enthalpies by 0.07 eV per atom and volumes by 1% on average. Its competing phases and elements may have used any of our builds. Put on one zero, their energies agreed within 0.13 meV per atom in nine of ten, but about one magnetic run in fifty ended in another state."}, "notes": ["A learned potential took the relaxation's first steps, and DFT finished it. No distortion of lower symmetry was looked for, except any that an order of spins or orbitals brings, so the crystal may be unstable against one.", "The values with spin–orbit coupling rest on a further run, with no atom moved. All the others leave it out. In our tests on six compounds, our DFT code and VASP differed by 0.01 eV per atom on average in the coupling's effect on the formation energy.", "The hull is built from a list of measured and predicted phases of these elements, in the same method. Most of those were relaxed by a learned potential and then loosely by DFT, which in a few left the potential's cell as it was.", "In our tests the cohesive energies of 22 transition metals missed by 0.4 eV per atom on average, and a compound carries its elements' errors in proportion.", "Our list of phases has no other structure of this formula, so none was compared.", "r²SCAN puts Cu's and Ag's filled d levels too high, so such a compound's gap is typically 0.8 to 1.5 eV too narrow, and can close."], "caution": "Some of these results are doubtful; see the notes after them.", "structure": {"cell": {"a": 5.034, "c": 10.563}, "sites": [["Ag", "2b", 0, 0, 0], ["Ge", "2c", "1/3", "2/3", 0.25], ["I", "2d", "2/3", "1/3", 0.25], ["O", "12i", 0.0011, 0.3779, 0.6495]], "relaxed_in": "r²SCAN", "before_relaxation": {"source": "a calculated one from the Alexandria database", "space_group": "P-31c", "cell": {"a": 5.109, "c": 10.707}, "sites": [["Ag", "2b", 0, 0, 0], ["Ge", "2c", "1/3", "2/3", 0.25], ["I", "2d", "2/3", "1/3", 0.25], ["O", "12i", 0.0012, 0.378, 0.649]]}}, "values": {"formation_energy_eV_per_atom": -0.736, "energy_above_hull_meV_per_atom": 50, "cohesive_energy_eV_per_atom": 3.52, "band_gap_eV": 0.7, "gap_is_direct": true, "least_direct_gap_eV": 0.7, "density_g_per_cm3": 5.78, "volume_Å3_per_atom": 12.88, "magnetic_order": "none", "formation_energy_with_spin_orbit_eV_per_atom": -0.725, "band_gap_with_spin_orbit_eV": 0.65, "least_direct_gap_with_spin_orbit_eV": 0.65, "dimensions_of_bonding": 3, "is_polar": false, "nearest_neighbours_Å": {"I–O": 1.9, "Ge–O": 1.91, "Ag–O": 2.47}, "neighbours": {"Ag": "6 O at 2.47 Å [AgO₆ octahedron, angles 84 to 96°]", "Ge": "6 O at 1.91 Å [GeO₆ octahedron, angles 80 to 97°]", "I": "6 O at 1.90 Å [IO₆ octahedron, angles 81 to 97°]", "O": "1 I at 1.90 Å, 1 Ge at 1.91 Å (I–O–Ge 100°) and 1 Ag at 2.47 Å"}, "shortest_distances_of_other_pairs_Å": {"Ag–Ge": 3.93}, "lowest_mixture_of_other_formulas": [{"formula": "AgIO3", "space_group": "Pbca", "share_of_atoms": 0.556, "formation_energy_eV_per_atom": -0.319, "structure_is_from": "the Materials Project"}, {"formula": "GeO2", "space_group": "P4_2/mnm", "share_of_atoms": 0.333, "formation_energy_eV_per_atom": -1.818, "structure_is_from": "the Materials Project"}, {"formula": "O2", "space_group": "C2/m", "share_of_atoms": 0.111, "formation_energy_eV_per_atom": -0.028, "structure_is_from": "the Materials Project"}], "energy_above_that_mixture_meV_per_atom": 50}, "notes_on_the_results": {"notes": ["With a gap as narrow as this crystal's, r²SCAN can put the wrong valley lowest, as it does in Ge.", "Through its 6 O, Ag shares corners with 6 Ge and 6 I. Through its 6 O, Ge shares edges with 3 I, and corners with 6 Ag. Through its 6 O, I shares edges with 3 Ge, and corners with 6 Ag.", "The formation energy is relative to fcc Ag, diamond Ge, solid I₂ and O₂ molecules.", "No moments survive from a start with parallel spins.", "The band gap is direct, at Γ."]}, "run_times": {"relaxation_and_ground_state": ["The learned potential PET-MAD, first guess at the structure, which DFT may not use (18 atoms): 14 s on 4 vCPUs (AMD EPYC).", "Our DFT code, r²SCAN single point, 3 runs (18 atoms): from 12 s (75 k-points) to 31 s (256 k-points) on 4 vCPUs (Intel Xeon), summing to 57 s.", "Our DFT code, r²SCAN relaxation (18 atoms, 108 k-points, 6 steps): 12 s on 16 vCPUs (Intel Xeon).", "Our DFT code, r²SCAN single point with band energies, 2 runs (18 atoms, 108 k-points): 8 s (bands at 39 k-points) and 10 s (bands at 86 k-points) on 16 vCPUs (Intel Xeon).", "Our DFT code, r²SCAN+SOC single point with band energies (18 atoms, 75 k-points, bands at 10 k-points): 12 s on 16 vCPUs (Intel Xeon).", "Together these used 16 vCPU-minutes."]}}